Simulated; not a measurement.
{"formula": "Y2Be2GeO7", "space_group": "P-42_1m", "property": "surface energy and band edges", "of": {"face": "(2 0 1)", "termination": "2 O, with O at 0.17 Å beneath it as cut"}, "method": {"name": "r²SCAN on a slab, with HSE06 for the band edges that are marked so", "program": "dft", "known_error": "In our tests on ten faces, ionisation energies were on average 0.4 eV off in HSE06 and 0.8 in r²SCAN, and up to 1.1 and 1.7 too low (MgO), and seven faces' affinities 0.3 and 0.4 eV off on average, and up to 0.9 and 1.2; the surface energy is untested."}, "notes": ["The band edges are the crystal's own, and leave out the face's states in the gap.", "The cut breaks 11.2 Y–O (2.25 to 2.58 Å), 4.5 Be–O (1.58 to 1.69 Å) and 2.2 Ge–O (1.74 Å) bonds per nm², for the two new faces together.", "The slab is bare and stoichiometric. A learned potential (PET-OMat) chose its cut and starting positions, from which r²SCAN relaxed it, with its middle held. A reconstruction may have been missed.", "The remaining notes are on the crystal's structure and ground state.", "The gap in r²SCAN is typically 20 to 30% too narrow, by our tests."], "caution": "Some of these results are doubtful; see the notes after them.", "values": {"surface_energy_J_per_m2": 1.35, "ionisation_energy_eV": 6.84, "electron_affinity_eV": 1.45, "ionisation_energy_hse06_eV": 7.57, "electron_affinity_hse06_eV": 1.13, "gap_at_face_eV": 4.36, "filled_surface_states_above_valence_top_eV": 0.47, "empty_surface_states_below_conduction_bottom_eV": 0.56, "tensile_surface_stress_averaged_over_directions_N_per_m": 1.2, "outer_atoms_move_out_from_slab_middle_A": {"O": {"least": -0.33, "greatest": -0.08}}}, "structure": {"cell": {"a": 7.393, "c": 4.785}, "sites": [["Y", "4e", 0.1585, 0.6585, 0.4949], ["Be", "4e", 0.3648, 0.8648, 0.0479], ["Ge", "2a", 0, 0, 0], ["O", "2c", 0, 0.5, 0.8138], ["O", "4e", 0.3577, 0.8577, 0.7182], ["O", "8f", 0.0814, 0.1711, 0.7842]], "relaxed_in": "r²SCAN", "starting_structure": "a measured one from the Crystallography Open Database", "slab": {"atoms": 144, "thickness_A": 17.6, "surface_cell": {"a": 7.39, "b": 12.09, "gamma": 90.0}}}, "ground_state": {"method": "r²SCAN", "program": "dft", "energy_above_hull_meV_per_atom": 0, "magnetic_order": "none"}, "notes_on_the_results": {"notes": ["Relaxing moves O atoms by up to 1.2 Å, so the values are of a face that has rearranged, and may no longer end as it was cut.", "Another cut of this face gives 1.37 J/m²."]}, "run_times": {"this_property": ["The learned potential PET-OMat, first guess at the structure, which DFT may not use (24 atoms): 7 s on 4 vCPUs (Intel Xeon).", "The learned potential PET-OMat, screening and relaxations of candidate slabs, 4 runs (at most 128 atoms): from 2.6 min (1 face) to 11 min (12 faces) on 16 vCPUs (AMD EPYC), summing to 22 min.", "r²SCAN relaxation in a fixed cell (48 atoms, 12 k-points, cell with vacuum, 5 steps): 62 s on 4 vCPUs (Intel Xeon 6975P-C).", "r²SCAN relaxation in a fixed cell (96 atoms, 6 k-points, cell with vacuum, 8 steps): 67 s on 16 vCPUs (AMD EPYC).", "r²SCAN single point, 4 runs: from 14 s (24 atoms, 60 k-points) to 88 s (96 atoms, 6 k-points, cell with vacuum) on 4 vCPUs, summing to 3.4 min.", "r²SCAN relaxation in a fixed cell, 8 runs (cell with vacuum): from 22 s (72 atoms, 6 k-points, 8 steps) to 2.2 min (144 atoms, 6 k-points, 7 steps) on 16 vCPUs, summing to 7.7 min.", "r²SCAN single point, 15 runs: from 11 s (72 atoms, 4 k-points, cell with vacuum) to 2.1 min (72 atoms, 72 k-points, cell with vacuum) on 16 vCPUs, summing to 11 min.", "r²SCAN single point, 3 runs: from 15 s (24 atoms, 50 k-points) to 27 s (48 atoms, 6 k-points, cell with vacuum) on 4 vCPUs (AMD EPYC), summing to 58 s.", "r²SCAN single point with band energies, 5 runs (cell with vacuum): from 50 s (72 atoms, 15 k-points, bands at 22 k-points) to 2.8 min (144 atoms, 6 k-points, bands at 14 k-points) on 16 vCPUs, summing to 8.8 min.", "r²SCAN single point with band energies, 2 runs (24 atoms, bands at 1 k-point): 10 s (36 k-points) and 10 s (45 k-points) on 4 vCPUs (AMD EPYC).", "HSE06 single point with band energies (24 atoms, 36 k-points, bands at 1 k-point): 20 s on 16 vCPUs (AMD EPYC).", "HSE06 single point, 5 runs (cell with vacuum): from 39 s (48 atoms, 6 k-points) to 82 s (72 atoms, 4 k-points) on 16 vCPUs, summing to 5.9 min.", "Together these used 15 vCPU-hours.", "These runs were for 6 cuts of its faces together."]}}